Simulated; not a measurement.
{"formula": "GaTi4Se4S4", "space_group": "F-43m", "property": "refractive index and optical absorption", "method": {"name": "r²SCAN by independent particles, moved to HSE06's gap, without excitons, local fields, phonons or spin–orbit coupling", "program": "dft", "known_error": "We have no test on magnets, and in our tests on 54 other crystals with direct gaps over 1.2 eV, it missed the refractive index measured below the gap by 3% on average."}, "notes": ["HSE06 can hold up moments and open a false gap in a compound that is really a metal, as many with one d electron or a mixed valence are.", "The onsets share the error of HSE06's gap. In our tests on 44 magnetic insulators of 3d metals, HSE06 missed the measured gap, mostly an edge of absorption, by 0.7 eV on average, and was usually too wide.", "The remaining notes are on the crystal's structure and ground state.", "r²SCAN can choose the wrong magnetic order, or give one to a crystal that really has none."], "caution": "Some of these results are doubtful; see the notes after them.", "structure": {"cell": {"a": 10.363}, "sites": [["Ga", "4a", 0, 0, 0], ["Ti", "16e", 0.3925, 0.3925, 0.3925], ["Se", "16e", 0.134, 0.134, 0.134], ["S", "16e", 0.6208, 0.6208, 0.6208]], "relaxed_in": "r²SCAN", "starting_structure": "a calculated one, made by putting other elements into a structure from the Materials Project or the Crystallography Open Database and relaxing it with the learned potential PET-OMat"}, "values": {"refractive_index_at_long_wavelengths": 3.36, "electronic_permittivity": 11.3, "refractive_index_at_589_nm": 3.31, "abbe_number": null, "onset_of_direct_absorption_at_1_per_μm_eV": 1.26, "onset_above_band_gap_eV": 0.34, "onset_of_direct_absorption_at_10_per_μm_eV": 1.36, "direct_absorption_at_589_nm_per_μm": 2.1, "efficiency_of_an_ideal_solar_cell_0.5_μm_thick_by_direct_absorption_percent": 21.5}, "ground_state": {"method": "r²SCAN", "program": "dft", "energy_above_hull_meV_per_atom": 11, "magnetic_order": "antiferromagnetic"}, "notes_on_the_results": {"notes": ["Every transition is moved up by 0.91 eV, which makes the least direct gap 1.20 eV, as in HSE06. The band gap in HSE06 is 0.93 eV, and without phonons nothing is absorbed between the two.", "The transition across r²SCAN's least direct gap is forbidden or nearly so: its Kane energy 2|p|²/m is under 0.01 eV. The first transition at that point whose mean Kane energy is 1 eV or more lies 1.64 eV higher.", "The polarisations' onsets lie close together: their spread, from where one reaches 1 per μm to where all do, is 0.04 eV.", "Up to 8 eV, the mean ε₂, smoothed by 0.1 eV, has peaks of 14 at 1.5 eV, 9.9 at 2.4 eV and 11 at 5.3 eV.", "Light of 589 nm lies above the direct gap, so the index there is the real part of a complex one, which we haven't tested and which can change fast with the wavelength. The mean index rises by 0.8044 from 656 to 486 nm, for an Abbe number of 2.9, which doesn't count, since the crystal absorbs at or near those wavelengths.", "Sunlight (AM1.5G) offers 51.8 mA/cm² above the band gap of 0.93 eV, of which a film 500 nm thick on a mirror, with no reflection at its front, absorbs 36.9 by direct transitions. With only the radiative loss of a perfect absorber with that gap, a film's efficiency would be 21.5%. That is as uncertain as the absorption near the edge.", "The shift exceeds the gap that it corrects, so the strength of the absorption near the edge is uncertain. Where that absorption is strong, the index is uncertain too, even at long wavelengths. In a magnet one shift for all transitions is crude, and those within an ion's own shell, which colour many such crystals, are missing. Its magnetic order, with its orbitals, has less symmetry than the given structure, and so adds to any difference between polarisations. Domains, or warmth, would average that part out.", "The order of its spins splits polarisations that the given structure makes alike, so the spread of the onsets is unsure, and the birefringence may owe something to that order.", "The remaining notes are on the crystal's structure and ground state.", "Calculated moments can open a gap as narrow as this crystal's in one that is really a metal, as r²SCAN's do in TaSe₂, though a real gap may also be wider."]}, "run_times": {"this_property": ["HSE06 single point with band energies, 2 runs (26 atoms, 18 k-points, bands at 4 k-points, spin-polarised): 55 to 94 s each on 32 vCPUs (AMD EPYC).", "PBEsol+U single point (26 atoms, 4 k-points, spin-polarised): 13 s on 4 vCPUs (AMD EPYC).", "PBEsol+U search for the lowest filling of the orbitals (26 atoms, 4 k-points, spin-polarised, light settings): 7.8 min on 4 vCPUs (AMD EPYC).", "PBEsol+U single point (26 atoms, 4 k-points, spin-polarised): 15 s on 4 vCPUs (AMD EPYC).", "r²SCAN single point with independent-particle optics (26 atoms, 216 k-points, 294 bands, k·p interpolation between the k-points, spin-polarised): 3.0 min on 16 vCPUs (AMD EPYC).", "r²SCAN single point with independent-particle optics (26 atoms, 216 k-points, 1 k-point for the optics, 72 empty bands, spin-polarised): 83 s on 16 vCPUs (AMD EPYC).", "Together these used 3.0 vCPU-hours."]}}